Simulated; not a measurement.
{"formula": "CdBeO2", "space_group": "I-42d", "property": "surface energy and band edges", "of": {"face": "(1 0 1)", "termination": "half a plane of O, with Cd at 0.50 Å beneath it as cut"}, "method": {"name": "r²SCAN on a slab, with HSE06 for the band edges that are marked so", "program": "dft", "known_error": "In our tests on ten faces, ionisation energies were on average 0.4 eV off in HSE06 and 0.8 in r²SCAN, and up to 1.1 and 1.7 too low (MgO), and seven faces' affinities 0.3 and 0.4 eV off on average, and up to 0.9 and 1.2; the surface energy is untested."}, "notes": ["The band edges are the crystal's own, and leave out the face's states in the gap.", "The cut leaves half of one plane on each side, and a face that ends in a whole plane can have very different values.", "The cut breaks 14.4 Cd–O (2.22 Å) and 4.8 Be–O (1.66 Å) bonds per nm², for the two new faces together.", "The slab is bare and stoichiometric. A learned potential (PET-OMat) chose its cut and starting positions, from which r²SCAN relaxed it, with its middle held. A reconstruction may have been missed.", "The remaining notes are on the crystal's structure and ground state.", "The gap of an oxide of Zn, Cd, In or tetravalent Sn in r²SCAN is often half the real one."], "caution": "Some of these results are doubtful; see the notes after them.", "structure": {"cell": {"a": 4.648, "c": 7.667}, "sites": [["Cd", "4a", 0, 0, 0], ["Be", "4b", 0, 0, 0.5], ["O", "8d", 0.3496, 0.25, 0.125]], "relaxed_in": "r²SCAN", "starting_structure": "a calculated one from the Alexandria database", "slab": {"atoms": 80, "thickness_A": 19.9, "surface_cell": {"a": 4.65, "b": 8.97, "gamma": 90.0}}}, "values": {"surface_energy_J_per_m2": 1.35, "ionisation_energy_eV": 5.64, "electron_affinity_eV": 3.7, "ionisation_energy_hse06_eV": 6.19, "electron_affinity_hse06_eV": 3.28, "gap_at_face_eV": 1.7, "filled_surface_states_above_valence_top_eV": 0.24, "tensile_surface_stress_averaged_over_directions_N_per_m": 0.8, "outer_atoms_move_out_from_slab_middle_A": {"O": 0.01}}, "ground_state": {"method": "r²SCAN", "program": "dft", "energy_above_hull_meV_per_atom": 108, "magnetic_order": "none"}, "notes_on_the_results": {"notes": ["Relaxing moves Cd atoms by up to 1.3 Å, so the values are of a face that has rearranged, and may no longer end as it was cut."]}, "run_times": {"this_property": ["The learned potential PET-OMat, first guess at the structure, which DFT may not use (8 atoms): 8 s on 4 vCPUs (AMD EPYC).", "The learned potential PET-OMat, screening and relaxations of candidate slabs, 3 runs (at most 128 atoms): from 45 s (1 face) to 7.2 min (13 faces) on 16 vCPUs (AMD EPYC), summing to 9.1 min.", "r²SCAN relaxation in a fixed cell (32 atoms, 16 k-points, cell with vacuum, 6 steps): 36 s on 4 vCPUs (Intel Xeon 6975P-C).", "r²SCAN relaxation in a fixed cell, 2 runs (8 k-points, cell with vacuum, 5 steps): 39 s (48 atoms) and 41 s (56 atoms) on 16 vCPUs (Intel Xeon).", "r²SCAN single point, 4 runs: from 6 s (8 atoms, 128 k-points) to 46 s (32 atoms, 16 k-points, cell with vacuum) on 4 vCPUs (Intel Xeon), summing to 95 s.", "r²SCAN single point, 2 runs (cell with vacuum): 24 s (48 atoms, 15 k-points) and 39 s (56 atoms, 10 k-points) on 16 vCPUs.", "r²SCAN relaxation in a fixed cell, 3 runs (cell with vacuum): from 26 s (48 atoms, 16 k-points, 5 steps) to 38 s (88 atoms, 8 k-points, 5 steps) on 16 vCPUs (AMD EPYC), summing to 97 s.", "r²SCAN single point, 3 runs (cell with vacuum): from 17 s (48 atoms, 16 k-points) to 52 s (88 atoms, 10 k-points) on 16 vCPUs (AMD EPYC), summing to 1.7 min.", "r²SCAN single point, 3 runs (cell with vacuum): from 20 s (32 atoms, 9 k-points) to 31 s (48 atoms, 6 k-points) on 4 vCPUs (AMD EPYC), summing to 72 s.", "r²SCAN single point with band energies, 3 runs (cell with vacuum): from 50 s (48 atoms, 16 k-points, bands at 38 k-points) to 83 s (88 atoms, 10 k-points, bands at 18 k-points) on 16 vCPUs (AMD EPYC), summing to 3.4 min.", "r²SCAN single point with band energies, 2 runs (8 atoms, bands at 1 k-point): 5 s (75 k-points) and 6 s (5×5×5 k-mesh) on 4 vCPUs (AMD EPYC).", "HSE06 single point with band energies (8 atoms, 5×5×5 k-mesh, bands at 1 k-point): 8 s on 16 vCPUs (AMD EPYC).", "HSE06 single point, 3 runs (cell with vacuum): from 23 s (32 atoms, 9 k-points) to 57 s (56 atoms, 3 k-points) on 16 vCPUs (AMD EPYC), summing to 2.1 min.", "Together these used 5.7 vCPU-hours.", "These runs were for 3 cuts of its faces together."]}}